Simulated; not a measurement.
{"formula": "Ni2RuRh", "space_group": "Cm", "property": "electric field gradients and quadrupole couplings", "method": {"name": "r²SCAN", "program": "our DFT code", "known_error": "In our tests on 74 crystals, none a known magnet or with a U, 83 quadrupole couplings lay typically 10% from the measured ones, but small ones can be far off, and in four salts with nearly degenerate d orbitals Fe's Mössbauer splittings were mostly 1.6 to 3 times too large."}, "notes": ["The gradients are for atoms at rest. Vzz is the tensor's principal value of largest size. A coupling is the size of eQVzz/h, for the isotope's tabulated quadrupole moment Q (Stone, IAEA, INDC(NDS)-0833, 2021). A site's number counts its element's sites in the structure's order.", "The gradients are those of the magnetic state, whose order, uneven filling of the orbitals or slight distortion can give a site a gradient or an asymmetry that the structure's symmetry forbids. Where it makes a site's atoms differ, the largest is given. An NQR line leaves out the hyperfine field of that order, which would split it."], "caution": "Some of these results are doubtful; see the notes after them.", "values": {"sites": {"Ni1": {"Vzz_1e21_V_per_m2": -2.0, "asymmetry": 0.95, "Vzz_axis": "at 84° to its shortest bond (to Ru)", "isotope": "61Ni", "quadrupole_coupling_size_MHz": 7.83, "highest_NQR_line_MHz": 4.46}, "Ni2": {"Vzz_1e21_V_per_m2": 1.07, "asymmetry": 0.73, "Vzz_axis": "at 87° to its shortest bond (to Ni)", "isotope": "61Ni", "quadrupole_coupling_size_MHz": 4.21, "highest_NQR_line_MHz": 2.28}, "Ru": {"Vzz_1e21_V_per_m2": 1.87, "asymmetry": 0.13, "isotope": "101Ru", "quadrupole_coupling_size_MHz": 20.8, "highest_NQR_line_MHz": 6.23}, "Rh": {"Vzz_1e21_V_per_m2": 3.1, "asymmetry": 0.66}}}, "structure": {"cell": {"a": 8.586, "b": 2.617, "c": 4.387, "beta": 100.52}, "sites": [["Ni", "2a", 0, 0, 0], ["Ni", "2a", 0.2542, 0, 0.769], ["Ru", "2a", 0.5047, 0, 0.5115], ["Rh", "2a", 0.7525, 0, 0.266]], "relaxed_in": "r²SCAN", "starting_structure": "a calculated one from the Alexandria database"}, "ground_state": {"method": "r²SCAN", "program": "our DFT code", "energy_above_hull_meV_per_atom": 94, "magnetic_order": "antiferromagnetic", "kind_of_order_is_decided_in_this_method": false}, "notes_on_the_results": {"notes": ["By Löwdin's projections, Ni1's d orbitals hold 8.78 electrons, and dxy + dx²−y² − (dxz + dyz)/2 − dz² is −0.09, with z along the axis of Vzz; Ni2's d orbitals hold 8.77 electrons, and dxy + dx²−y² − (dxz + dyz)/2 − dz² is +0.06, with z along the axis of Vzz. These counts move charge from anions to cations, so they compare only between sites with like neighbours, and to about 0.03 electron. A positive imbalance makes Vzz more positive, but uneven p orbitals, which aren't counted, often outweigh it.", "The gradient at Ni1 and Ni2 is less sure than the known error says. In our repeats of gradients over 0.3 × 10²¹ V/m² that passed our other checks, our DFT code's and VASP's sizes differed by over a quarter at 17 of 48 sites of Ni and 12 of 44 of Ir, against 4% of all others.", "At Ru and Rh, a coarser mesh of k-points may change the gradient by up to a quarter, or by 0.04 × 10²¹ V/m² where it is small.", "Where the asymmetry is near 1, Vzz's sign and axis say little.", "The remaining notes are on the crystal's structure and ground state.", "The magnetic order is undecided, since the lowest states are too close to rank with confidence. Only some starts reach its moments, and DFT often gives such a metal moments that the real one lacks, so this one's may not be real."]}, "run_times": {"this_property": ["Our DFT code, r²SCAN single point with electric field gradients, 2 runs (8 atoms, spin-polarised): 1.8 min (1,980 k-points) and 2.8 min (4,096 k-points) on 16 vCPUs (AMD EPYC).", "Our DFT code, r²SCAN single point (8 atoms, 2,250 k-points, spin-polarised): 5.1 min on 16 vCPUs (Intel Xeon).", "Together these used 2.6 vCPU-hours."]}}